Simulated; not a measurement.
{"formula": "C2H14N6O6P2Zn", "space_group": "Fdd2", "property": "effective masses", "method": {"name": "r²SCAN+rVV10 without spin–orbit coupling or phonons, as the bare bands' conductivity masses, averaged over each edge's carriers at 300 K", "program": "The DFT code and BoltzTraP2 26.3.1", "known_error": "We have no test on bands as narrow as its holes', whose masses depend strongly on the functional, and whose real carriers often hop as small polarons, while in our tests the electrons' masses of 12 semiconductors were 8% off HSE06's."}, "notes": ["A carrier's mass is the harmonic mean over directions.", "The distance to the next band is the least at one k-point, among the states within 0.1 eV of the edge.", "A density-of-states mass gives the effective density of states at 300 K, and can lie under the conductivity mass where a band isn't parabolic.", "The remaining notes are on the crystal's structure and ground state.", "The gap in r²SCAN+rVV10 is typically 20 to 30% too narrow, by our tests."], "structure": {"cell": {"a": 11.465, "b": 14.993, "c": 14.33}, "sites": [["Zn", "8a", 0, 0, 0.0002], ["C", "16b", 0.1174, 0.1129, 0.5571], ["P", "16b", 0.1224, 0.1708, 0.0774], ["O", "16b", 0.0443, 0.0888, 0.0912], ["O", "16b", 0.0965, 0.224, 0.9908], ["O", "16b", 0.1184, 0.2281, 0.1672], ["N", "16b", 0.0365, 0.1142, 0.6238], ["N", "16b", 0.0553, 0.2968, 0.8068], ["N", "16b", 0.1202, 0.1762, 0.4923], ["H", "16b", -0.0042, 0.291, 0.7546], ["H", "16b", 0.0196, 0.3339, 0.1306], ["H", "16b", 0.012, 0.3889, 0.3219], ["H", "16b", 0.0435, 0.0691, 0.6759], ["H", "16b", 0.052, 0.2196, 0.4883], ["H", "16b", 0.0703, 0.423, 0.6899], ["H", "16b", 0.059, 0.2519, 0.8595]], "relaxed_in": "r²SCAN+rVV10", "starting_structure": "a measured one from the Crystallography Open Database"}, "values": {"electron_mass_mₑ": 1.2, "electron_masses_by_direction_mₑ": {"along b": 0.91, "along c": 0.94, "along a": 2.6}, "electron_density_of_states_mass_mₑ": 1.3, "effective_density_of_conduction_states_at_300_K_per_cm3": 3.6e+19, "conduction_bottom_at": "Γ", "distance_to_the_next_conduction_band_eV": 0.22, "hole_mass_mₑ": 6.6, "hole_masses_by_direction_mₑ": {"along c": 5.8, "along b": 6.2, "along a": 8.4}, "hole_density_of_states_mass_mₑ": 5.9, "effective_density_of_valence_states_at_300_K_per_cm3": 3.6e+20, "valence_top_at": "Γ", "distance_to_the_next_valence_band_eV": 0.04}, "ground_state": {"method": "r²SCAN+rVV10", "program": "dft", "energy_above_hull_meV_per_atom": 67, "magnetic_order": "none"}, "run_times": {"this_property": ["r²SCAN+rVV10 single point with band energies, 5 runs (62 atoms, 16 k-points): from 23 s (bands at 24 k-points) to 3.1 min (bands at 320 k-points) on 16 vCPUs (AMD EPYC), summing to 8.1 min.", "BoltzTraP2, band interpolation and Boltzmann transport (62 atoms, 11 bands, 229 irreducible k-points): 7 s on 4 vCPUs (Intel Xeon).", "Together these used 2.2 vCPU-hours."]}}